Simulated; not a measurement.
{"formula": "La3Si6N11", "space_group": "P4bm", "property": "quasiparticle band gap", "method": {"name": "G₀W₀ from r²SCAN with the DFT code's correction for the incomplete basis and the self-energy's off-diagonal terms, without phonons or spin–orbit coupling, but for the values that name the coupling", "program": "The DFT code, with the basis correction and the off-diagonal terms from", "known_error": "In our tests on 3 compounds of La or Th, G₀W₀ from r²SCAN with the basis correction and the off-diagonal terms missed 3 measured band gaps by 0.4 eV on average (by 7% in the median) and by 0.6 at worst, and was always too wide. Spin–orbit coupling was included in those tests."}, "notes": ["For the gap with spin–orbit coupling, each band edge is moved as the coupling moves it in r²SCAN.", "Excitons absorb light below this gap: by some tens of meV in a covalent semiconductor, by up to several tenths of an eV in an oxide, and by 1 to 4 eV where molecular ions or separate groups, such as NO₂⁻ or VO₄³⁻, hold them."], "structure": {"cell": {"a": 10.197, "c": 4.85}, "sites": [["La", "2a", 0, 0, 0], ["La", "4c", 0.181, 0.681, 0.0132], ["Si", "4c", 0.3833, 0.8833, 0.0442], ["Si", "8d", 0.0783, 0.2094, 0.5344], ["N", "2b", 0.5, 0, 0.0696], ["N", "4c", 0.3463, 0.8463, 0.6981], ["N", "8d", 0.0744, 0.233, 0.1817], ["N", "8d", 0.0799, 0.822, 0.6406]], "relaxed_in": "r²SCAN", "starting_structure": "a measured one from the Crystallography Open Database"}, "values": {"band_gap_eV": 4.65, "gap_type": "direct, or nearly so", "valence_top_at": "Z", "conduction_bottom_at": "Z", "least_direct_gap_eV": 4.65, "numerical_error_eV": 0.26, "quasiparticle_weight_at_valence_top": 0.78, "quasiparticle_weight_at_conduction_bottom": 0.79, "gap_between_the_same_states_in_r²SCAN_eV": 3.45, "gap_between_the_same_states_with_bare_exchange_eV": 13.6, "band_gap_with_spin_orbit_eV": 4.66, "least_direct_gap_with_spin_orbit_eV": 4.66}, "ground_state": {"method": "r²SCAN", "program": "dft", "energy_above_hull_meV_per_atom": 0, "band_gap_eV": 3.45, "magnetic_order": "none"}, "notes_on_the_results": {"notes": ["Other k-points, in another valley or along a flat band, lie so near an edge in energy that whether the gap is direct is too close to tell. Taken at face value, the conduction band is 0.10 eV higher at Γ than at Z.", "On 16 k-points, with the screening and the empty bands cut off at 100 eV, G₀W₀'s gap is an unconverged 4.68 eV between the two states that form the edges with the basis correction, but before the bands mix. Extrapolating the mesh, from 4 and 16 points, changes that by 0.00 eV. The DFT code's own correction for the incomplete basis, taken from two further runs on that finer mesh, one without it and one with it and with the program's own choice of bands and screening cutoff, changes it by +0.25 eV. The self-energy's off-diagonal terms, which let the bands mix, are from one more run on that mesh, with more bands, and change the gap by −0.27 eV. The numerical error is about ±0.26 eV, mostly from the basis. The basis's share of that error isn't measured for this crystal, but is taken as 40% of the correction, and at least 0.25 eV. That of the mixing is taken as 1% of the gap.", "r²SCAN can mix the empty f levels of La with the d levels, which the off-diagonal terms can undo.", "The weights Z, the gaps between the same states and any remark on the bands' order are for the states before they mix.", "The compact f levels of La converge very slowly with the basis in GW, so where they form a band edge, the gap rests on the DFT code's correction for that basis, and may be off by a few tenths of an eV.", "Spin–orbit coupling changes r²SCAN's gap by under 0.02 eV.", "The quasiparticle equation is linearised, but for the off-diagonal terms' effect, which is the difference between its roots with and without them. The weights Z are from the runs without the basis correction.", "The DFT code gives the quasiparticle levels and their correction for the basis, and our own scripts extrapolate them in k-points and interpolate them onto a denser mesh of k-points."]}, "run_times": {"this_property": ["G₀W₀@r²SCAN quasiparticle energies with their ground state (40 atoms, 4 k-points, 1,257 bands, 100 eV screening cutoff): 7.0 min on 4 vCPUs (Intel Xeon).", "G₀W₀@r²SCAN quasiparticle energies with their ground state (40 atoms, 16 k-points, 1,257 bands, 100 eV screening cutoff): 8.9 min on 16 vCPUs (Intel Xeon).", "r²SCAN single point with band energies, 2 runs (40 atoms, 24 k-points): 33 s (bands at 1 k-point) and 41 s (bands at 2 k-points) on 4 vCPUs (Intel Xeon).", "G₀W₀@r²SCAN quasiparticle energies without the basis correction, with their ground state (40 atoms, 16 k-points, 1,257 bands, 100 eV screening cutoff): 28 min on 4 vCPUs (Intel Xeon).", "G₀W₀@r²SCAN quasiparticle energies with the basis correction, with their ground state (40 atoms, 16 k-points, 874 bands, 100 eV screening cutoff): 8.2 min on 4 vCPUs (Intel Xeon).", "G₀W₀@r²SCAN quasiparticle energies with the basis correction and off-diagonal terms, with their ground state (40 atoms, 16 k-points, 1,088 bands, 100 eV screening cutoff): 13 min on 16 vCPUs (Intel Xeon).", "r²SCAN+SOC single point with band energies (40 atoms, 24 k-points, with a search for the band edges over many further k-points): 82 s on 16 vCPUs (Intel Xeon).", "Together these used 9.2 vCPU-hours."]}}